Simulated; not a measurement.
{"formula": "CuGaTe2", "space_group": "I-42d", "property": "band gap", "method": {"name": "HSE06, without phonons or spin–orbit coupling, but for the values that name the coupling", "program": "dft", "known_error": "In our tests on 80 compounds of Cu or Ag, HSE06 missed the measured gap by 0.35 eV on average, and was usually too narrow."}, "notes": ["The change that spin–orbit coupling makes to the gap is from HSE06 made self-consistent with it."], "caution": "The crystal's structure or ground state is in some doubt; see the notes after the results.", "values": {"band_gap_eV": 1.39, "gap_type": "direct", "valence_top_at": "Γ", "conduction_bottom_at": "Γ", "least_direct_gap_eV": 1.39, "band_gap_with_spin_orbit_eV": 1.14, "least_direct_gap_with_spin_orbit_eV": 1.14}, "measured": ["The measured band gap is 1.24 eV, at about 300 K, taken here to be of the form with space group I-42d (quoted by Woods-Robinson et al., arXiv:1910.08153, 2019).", "A measured gap includes the effects of vibrations and of spin–orbit coupling, which usually narrow it, and an optical one is lower again by the exciton's binding. Where the gap is indirect, a value that isn't said to be direct or indirect may be the lowest direct gap.", "Measured: band gap 1.23 eV (chalcopyrite).", "Measured: band gap 1.18 eV (chalcopyrite)."], "structure": {"cell": {"a": 6.002, "c": 11.954}, "sites": [["Cu", "4a", 0, 0, 0], ["Ga", "4b", 0, 0, 0.5], ["Te", "8d", 0.2382, 0.25, 0.125]], "relaxed_in": "r²SCAN+rVV10", "starting_structure": "a calculated one from the Materials Project"}, "ground_state": {"method": "r²SCAN+rVV10", "program": "dft", "energy_above_hull_meV_per_atom": 0, "band_gap_eV": 0.78, "band_gap_with_spin_orbit_eV": 0.6, "magnetic_order": "none"}, "notes_on_the_results": {"notes": ["The remaining notes are on the crystal's structure and ground state.", "Learned potentials relaxed some other structures of this formula and put them higher, and DFT didn't calculate them, so one may still be lower."]}, "run_times": {"this_property": ["HSE06 single point with band energies (8 atoms, 75 k-points, bands at 3 k-points): 41 s on 16 vCPUs (AMD EPYC).", "HSE06 single point (8 atoms, 16 k-points): 20 s on 16 vCPUs (Intel Xeon).", "HSE06+SOC single point (8 atoms, 16 k-points): 2.0 min on 16 vCPUs (Intel Xeon).", "Together these used 48 vCPU-minutes."]}}